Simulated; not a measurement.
{"formula": "Cs3Cr2Br9", "space_group": "P6_3/mmc", "property": "band gap", "method": {"name": "HSE06, without phonons or spin–orbit coupling", "program": "dft", "known_error": "In our tests on 44 magnetic insulators of 3d metals, HSE06 missed the measured gap, mostly an edge of absorption, by 0.7 eV on average, and was usually too wide."}, "notes": ["Whether the gap is direct is judged in the zone of the magnetic cell, which is twice as large as the crystal's primitive cell and folds its bands.", "Excitations within a partly filled d shell can absorb light far below this gap.", "The remaining notes are on the crystal's structure and ground state.", "r²SCAN+U+rVV10 can choose the wrong magnetic order, or give one to a crystal that really has none."], "structure": {"cell": {"a": 7.481, "c": 18.653}, "sites": [["Cs", "2b", 0, 0, 0.25], ["Cs", "4f", "1/3", "2/3", 0.076], ["Cr", "4f", "1/3", "2/3", 0.6605], ["Br", "6h", 0.5124, 0.0248, 0.25], ["Br", "12k", 0.174, 0.348, 0.5895]], "relaxed_in": "r²SCAN+U+rVV10 (U = 1 eV on Cr)", "starting_structure": "a measured one from the Crystallography Open Database"}, "values": {"band_gap_eV": 2.96, "gap_type": "indirect", "least_direct_gap_eV": 3.03, "sizes_of_the_largest_moments_within_atomic_spheres_μB": {"Cr": 2.89}}, "ground_state": {"method": "r²SCAN+U+rVV10", "program": "dft", "energy_above_hull_meV_per_atom": 0, "band_gap_eV": 2.07, "magnetic_order": "antiferromagnetic"}, "run_times": {"this_property": ["HSE06 single point with band energies (56 atoms, 4 k-points, bands at 1 k-point, spin-polarised): 2.5 min on 32 vCPUs (AMD EPYC)."]}}